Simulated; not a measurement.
{"formula": "ScTiAg", "space_group": "P4/nmm", "property": "magnetic ground state among collinear orders", "method": {"name": "r²SCAN", "program": "dft", "known_error": "On metals with no moment on V to Ni or in an f shell in our tests, it told rightly whether a magnet has a net moment or is an antiferromagnet in 4 of 7, gave moments to 7 of 18 that have no magnetic order, and made weak magnets' moments several times too large. Its competing phases and elements may have used any of our builds. Put on one zero, their energies agreed within 0.13 meV per atom in nine of ten, but about one magnetic run in fifty ended in another state."}, "notes": ["The moments are spins alone, and a site's is that within a sphere whose radius is about 0.4 of its atom's shortest bond.", "r²SCAN can give a metal moments that are too large, or that the real one lacks, and can choose the wrong order."], "caution": "Some of these results are doubtful; see the notes after them.", "values": {"magnetic_order": "antiferromagnetic", "kind_of_order_is_decided_in_this_method": true, "net_moment_μB_per_formula_unit": 0.0, "site_moments_μB": {"Ti": [0.8, -0.8]}, "list_of_orders": [{"order": "the ground state's order (spins opposed in half of the Ti–Ti pairs at 2.72 Å, all at 3.49 Å and half at 8.71 Å)", "energy_meV_per_magnetic_atom": -15.3}, {"order": "parallel spins", "energy_meV_per_magnetic_atom": 0}, {"order": "spins opposed in 1/4 of the Ti–Ti pairs at 2.72 Å, half at 3.49 Å and 3/4 at 8.71 Å", "energy_meV_per_magnetic_atom": 1.4}, {"order": "spins opposed in none of the Ti–Ti pairs at 2.72 Å, none at 3.49 Å and all at 8.71 Å", "energy_meV_per_magnetic_atom": 3.0}]}, "structure": {"origin_choice": 2, "cell": {"a": 3.508, "c": 9.432}, "sites": [["Sc", "2c", 0.25, 0.25, 0.2405], ["Ti", "2c", 0.25, 0.25, 0.5627], ["Ag", "2c", 0.25, 0.25, 0.918]], "relaxed_in": "r²SCAN", "starting_structure": "a calculated one from the Alexandria database"}, "ground_state": {"method": "r²SCAN", "program": "dft", "energy_above_hull_meV_per_atom": 60}, "notes_on_the_results": {"notes": ["By their coarse meshes of k-points, the list's energies can be several meV off.", "Spins are opposed in half of the Ti–Ti pairs at 2.75 Å and in all at 3.51 Å. The spins form alternating (110) layers, 2.5 Å apart.", "This is the lowest state found from nine collinear starts. The list's distances and energies, per Ti, are from rougher runs with fewer k-points, on the structure relaxed from parallel spins. With the two compared states relaxed and with the full k-points, this state lies 17.5 meV per Ti below parallel spins. The list leaves out further states, from +28 up.", "In its magnetic order, a distortion strains the crystal by up to 0.3%, which is averaged out in the structure that is given."]}}